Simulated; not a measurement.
{"formula": "K3Ce2PaTe6", "space_group": "C2/m", "property": "orbital make-up of the electronic states", "method": {"name": "r²SCAN+rVV10, with Löwdin's projections of the states", "program": "our DFT code", "known_error": "In our tests on 61 crystals, our DFT code and VASP agreed within 0.05 eV on a centre and 1 point on a share nine times in ten, but another choice of orbitals often changes a share by 10 to 60% of itself, and typically moves a centre by 0.1 eV, or by 0.3 for an early metal's d and 0.7 for a metal's p."}, "notes": ["Our DFT code projects the states on free atoms' orbitals, made orthogonal by Löwdin's method, and our own script averages over energy, so counts and shares are approximate.", "A shell's centre is the mean energy of the middle 80% of its filled states, over all its element's atoms, and its marks are the means around their 10% and 90% points. Its count includes its share of the bonds, so a formally empty shell has one too.", "Energies are from the Fermi level, and states are counted down to −12 eV, or −17 for K 3p, Ce 5d, Pa 6d, Te 5s and Te 5p. A shell may have gaps between its marks, so its centre is a mean and needn't be a level. Weight in a distant band can pull a mark far out, and the centre too.", "In reality the 5f states of Pa are much changed by spin–orbit coupling and by correlation, which are left out, so their figures are only a rough guide.", "Densities of states are of both spins, and are converged to about 5%, except beside narrow peaks and in dips. Those at the Fermi level are averaged over about 0.1 eV, so beside a steep edge they take in its tail.", "The empty d shell of K isn't projected on, though those of Ca, Sr and Ba are. So the other atoms' figures take in part of that weight, and can read up to about a fifth higher than they would beside one of those three.", "The rest of the states lies in shells that aren't named, such as most elements' outer s, or in no orbital, as between the atoms. Most metals' empty p shells aren't projected on, so their neighbours' counts and shares take in part of that weight.", "The d shells of Ce and Pa are wide enough to take in part of the neighbours' states, so their weight in the filled states and at the Fermi level can be too high.", "These states are calculated without spin–orbit coupling, which would split Ce 4f and Te 5p.", "The remaining notes are on the crystal's structure and ground state.", "Few compounds of Pa have been made, so a missing competing phase is likelier than usual.", "r²SCAN leaves the 4f electron of trivalent Ce at the Fermi level, which can make an insulator a metal. A partly filled 4f shell has several states in r²SCAN, and a calculation can end in one that is up to 0.1 eV per atom above the lowest.", "A partly filled 5f shell has several states in r²SCAN, and a calculation can end in one that is up to 0.1 eV per atom above the lowest, with another gap and another ranking of the magnetic orders. In our tests, r²SCAN's volumes for metals with moments on uranium, plutonium or americium ran from 6% too small to 15% too large.", "The ground state's moments on protactinium are the spins alone, without the orbital moments that spin–orbit coupling brings. The real moments on protactinium, and their order, may be quite different, and in many such metals they vanish.", "DFT can miss strong correlation in the 5f bands of protactinium, so the real states at the Fermi level may be quite different.", "r²SCAN+rVV10 can give a metal moments that are too large, or that the real one lacks, and can choose the wrong order."], "caution": "The crystal's structure or ground state is in some doubt; see the notes after the results.", "structure": {"cell": {"a": 7.995, "b": 13.852, "c": 8.522, "beta": 108.21}, "sites": [["K", "2a", 0, 0, 0], ["K", "4g", 0, 0.3312, 0], ["Ce", "4h", 0, 0.1658, 0.5], ["Pa", "2d", 0, 0.5, 0.5], ["Te", "4i", 0.247, 0, 0.72], ["Te", "8j", 0.2363, 0.3362, 0.7188]], "relaxed_in": "r²SCAN+rVV10", "starting_structure": "a calculated one from the Alexandria database"}, "values": {"filled_shells": {"K 3p": {"electrons_per_atom": 6.0, "centre_eV": -15.32, "lower_mark_eV": -15.4, "upper_mark_eV": -15.3}, "Ce 5d": {"electrons_per_atom": 1.8, "centre_eV": null, "lower_mark_eV": null, "upper_mark_eV": -2.2}, "Ce 4f": {"electrons_per_atom": 1.3, "centre_eV": -0.9, "lower_mark_eV": -2.2, "upper_mark_eV": -0.5}, "Pa 6d": {"electrons_per_atom": 2.3, "centre_eV": null, "lower_mark_eV": null, "upper_mark_eV": -2.9}, "Pa 5f": {"electrons_per_atom": 2.0, "centre_eV": -0.76, "lower_mark_eV": -2.9, "upper_mark_eV": -0.1}, "Te 5s": {"electrons_per_atom": 1.7, "centre_eV": -11.61, "lower_mark_eV": -11.9, "upper_mark_eV": -11.4}, "Te 5p": {"electrons_per_atom": 4.7, "centre_eV": -3.21, "lower_mark_eV": -4.2, "upper_mark_eV": -2.4}}, "states_at_the_fermi_level_per_eV_per_atom": 0.64, "mean_states_per_eV_per_atom_in_ranges_from_the_fermi_level": {"−1.5 to 0 eV": 0.22, "−0.3 to 0 eV": 0.27, "0 to 0.3 eV": 1.28, "0 to 1.5 eV": 2.04}, "shares_at_the_fermi_level_percent": {"Ce 4f": 43, "Pa 5f": 31, "Ce 5d": 12, "Pa 6d": 7, "Te 5p": 3, "the rest": 4}, "states_at_the_fermi_level_per_eV_per_atom_of_its_element": {"Ce 5d": 0.48, "Ce 4f": 1.65, "Pa 6d": 0.54, "Pa 5f": 2.34, "Te 5s": 0.003, "Te 5p": 0.035}}, "ground_state": {"method": "r²SCAN+rVV10", "program": "our DFT code", "energy_above_hull_meV_per_atom": 13, "magnetic_order": "ferromagnetic", "kind_of_order_is_decided_in_this_method": false}, "notes_on_the_results": {"notes": ["Part of Ce 5d lies far down, among the s bands, which pull its lower mark down to −9.8 eV, and can pull its centre too, which comes out at −3.83 eV, so neither is given as a value.", "Part of Pa 6d lies far down, among the s bands, which pull its lower mark down to −11.4 eV, and can pull its centre too, which comes out at −4.34 eV, so neither is given as a value.", "Within 1.5 eV of the Fermi level the density of states, per eV and atom and averaged over about 0.1 eV, is highest (4.69) at +1.20 eV. It stays above half of that from +0.98 to +1.43 eV. Unaveraged, it is under 0.002, as in a gap or a very light band, from about −1.97 to −0.87 eV.", "The remaining notes are on the crystal's structure and ground state.", "The magnetic order is undecided, since an order that lay near or below parallel spins in rougher runs has no final run on this structure.", "A distortion to a lower symmetry shifts atoms by up to 0.01 Å, which is averaged out in the structure that is given."]}, "run_times": {"this_property": ["Our DFT code, r²SCAN+rVV10 single point with density of states, with its SCF unconverged (24 atoms, 75 k-points, 360-point k-mesh for the density of states, spin-polarised): 17 min on 16 vCPUs (Intel Xeon).", "Our DFT code, r²SCAN+rVV10 single point with density of states (24 atoms, 75 k-points, 360-point k-mesh for the density of states, spin-polarised): 66 min on 32 vCPUs (Intel Xeon).", "Together these used 40 vCPU-hours."]}}